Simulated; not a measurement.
{"formula": "MgSiN2", "space_group": "Pna2_1", "property": "point defect", "of": {"defect": "interstitial Si"}, "method": {"name": "HSE06 supercell at one k-point, with the atoms held where r²SCAN left them after a search in PBEsol, and corrected for its size", "program": "VASP 6.6.1, with our DFT code for the band gap and the permittivities, and pydefect 0.10.1 for the correction", "known_error": "This sort of defect wasn't checked systematically, but donors' levels deeper than 0.1 eV were 0.3 eV from measured ones on average, and anion vacancies' 0.5 eV."}, "notes": ["Charges from +4 to −2 were calculated, in a supercell of 64 atoms whose images lie 9.7 Å apart. There, at one mean-value k-point, away from Γ, VASP relaxed 26 defect structures with PBEsol, and then, with r²SCAN, the best at each charge that the defect held. A relaxation stops, often at its first step in the second functional, once it is predicted to gain under 4 meV more in the first or 8 meV in the second, and that gain is counted. One that runs out of steps may have up to 50 meV left. The size correction (after Kumagai and Oba) uses a static permittivity of 7.5 to 9.3 by axis.", "The remaining notes are on the crystal's structure and ground state.", "The gap in r²SCAN is typically 20 to 30% too narrow, by our tests."], "caution": "Some of these results are doubtful; see the notes after them.", "values": {"host_band_gap_eV": 5.53, "stable_charges": [4, 2, 1, 0, -1, -2], "transition_levels": [{"charges": "+4/+2", "above_valence_band_eV": 1.58, "below_conduction_band_eV": 3.95}, {"charges": "+2/+1", "above_valence_band_eV": 3.23, "below_conduction_band_eV": 2.3}, {"charges": "+1/0", "above_valence_band_eV": 3.29, "below_conduction_band_eV": 2.24}, {"charges": "0/-1", "above_valence_band_eV": 4.06, "below_conduction_band_eV": 1.47}, {"charges": "-1/-2", "above_valence_band_eV": 4.24, "below_conduction_band_eV": 1.3}]}, "structure": {"cell": {"a": 5.271, "b": 6.454, "c": 4.985}, "sites": [["Mg", "4a", 0.0846, 0.1228, 0], ["Si", "4a", 0.0701, 0.6255, 0.0124], ["N", "4a", 0.0484, 0.5953, 0.3594], ["N", "4a", 0.1094, 0.1557, 0.423]], "relaxed_in": "r²SCAN", "starting_structure": "a calculated one from the Materials Project"}, "ground_state": {"method": "r²SCAN", "program": "our DFT code", "energy_above_hull_meV_per_atom": 0, "magnetic_order": "none"}, "notes_on_the_results": {"notes": ["VASP then ran HSE06 on seven of the defect's structures and on the perfect cell, with the atoms held. Those are the states that were stable in r²SCAN or might become so, and the hybrid hasn't tested any other charge. The valence-band top is the perfect cell's highest level, moved by r²SCAN's step from its k-point to the true top, and the gap of 5.5 eV is HSE06's by our DFT code.", "As the Fermi level rises through the gap, the defect's charge goes from +4 to +2, then +1, then 0, then −1, then −2. (+4/+2) lies 1.58 eV above the valence-band top and 3.95 eV below the conduction-band bottom. It takes more than one electron at once (negative U), and there the charge +3 lies 0.19 eV higher. (+2/+1) lies 3.23 eV above the valence-band top and 2.30 eV below the conduction-band bottom. (+1/0) lies 3.29 eV above the valence-band top and 2.24 eV below the conduction-band bottom. (0/−1) lies 4.06 eV above the valence-band top and 1.47 eV below the conduction-band bottom. (−1/−2) lies 4.24 eV above the valence-band top and 1.30 eV below the conduction-band bottom.", "Counting from the valence-band top, the study from r²SCAN's energies, in the same gap, has (+4/+2) at 1.65 eV; (+2/+1) at 3.25 eV; (+1/0) at 3.41 eV; (0/−1) at 3.92 eV; (−1/−2) at 4.39 eV.", "At a charge of +2, it has 3 N at 1.81 to 1.88 Å. At a charge of +1, with one unpaired electron and 45% of the atoms' spin on one Si, it has 2 N at 1.73 to 1.93 Å, and one Mg atom has moved 0.8 Å away from it. At a charge of 0, it has 2 N at 1.81 to 1.99 Å, and one N atom has moved 0.8 Å away from it. At a charge of +4, it has 4 N at 1.71 to 1.89 Å, and one Mg atom has moved 2.1 Å away from it. At a charge of −1, with one unpaired electron and 63% of the atoms' spin on one Si and one N, it has 1 N at 1.70 Å, and one N atom has moved 1.3 Å away from it.", "Each charge's spin was chosen in PBEsol, at a k-point that splits degenerate levels, so a higher one may be the true one. Only its likeliest places were calculated, so a lower one may have been missed. At a charge of +4 it has pushed one Mg so far that it may have taken that atom's site, and left that atom as the interstitial. The two may then cost less apart. Only the nearest neighbours are listed, so longer bonds may be left out.", "The charges +1 and −1 are stable by 0.09 eV at most, which is within this method's error, so they may not all be stable. HSE06 often makes so wide a gap too narrow, by a few tenths of an eV or, in the widest, by over 2 eV, so levels may lie further from one edge or both than is given, and one just inside the true gap may be missed.", "The remaining notes are on the crystal's structure and ground state.", "Learned potentials relaxed some other structures of this formula and put them higher, and DFT didn't calculate them, so one may still be lower."]}, "run_times": {"this_property": ["Our DFT code, r²SCAN single point (16 atoms, 72 k-points): 8 s on 4 vCPUs (Intel Xeon).", "Our DFT code, HSE06 single point with band energies (16 atoms, 36 k-points, bands at 1 k-point): 19 s on 16 vCPUs (AMD EPYC).", "Our DFT code, r²SCAN single point with band energies (16 atoms, 108 k-points, bands at 4 k-points): 9 s on 4 vCPUs (AMD EPYC).", "Our DFT code, r²SCAN DFPT Γ-point phonons, permittivity and Born charges with their ground state (16 atoms, 72 k-points, 288-point k-mesh for the field's response in a reduced basis): 4.5 min on 16 vCPUs (AMD EPYC).", "pydefect, finite-size charge corrections, 33 runs: 2 to 3 s each on 4 vCPUs, summing to 67 s.", "Its runs, timed or not, include those on the perfect crystal, and the semilocal search for the defect's structures."]}}